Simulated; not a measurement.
{"material": "amorphous SiO₂/largely crystalline HfO₂ with an oxide layer of 50% Sc and 50% V", "family": "dipole layers between amorphous silica and largely crystalline hafnia", "design": {"dopant": "Sc", "codopant": "V", "share": 50}, "added_cations_1e14_per_cm2": {"Sc": 3.63, "V": 3.63}, "method": "Learned potentials made this structure. NEP89 quenched the two films, and PET-MAD relaxed them, and then, with every mass set to 25 u, melted the middle of the stack at 5000 K, held it at 3200 K for 4.5 ps, cooled it to 1400 K in 9 ps and then to 100 K, and relaxed it. r²SCAN at 500 eV (PAW, Γ point, dipole correction) then relaxed it for up to 12 steps, towards 0.12 eV/Å. Atoms tagged 0 stayed where the potentials put them, and those tagged 2 moved as one body. The undoped stacks' and crystalline oxides' values were calculated beforehand in the DFT code, with the same PAW files. A threshold shift is the vacuum step of a blank, which is the same stack with a layer of HfO₂, less this stack's.", "check_against_measurements": "This method missed its check: for six elements, differences between mean shifts were 0.32 V off, where 0.25 was allowed and predicting no change gives 0.44. That supports a large change's direction, and not its size. The other quantities are unchecked. Measured with Sc alone, in other stacks: −0.05 V for a whole film of its oxide, with fixed charge taken out (Adachi et al., ECS Transactions 11(4), 157, 2007). No measured shift was compared for V.", "limits": "There is no silicon channel, gate metal or fixed charge, and the layer was put at the interface by hand. The potentials have no explicit long-range electrostatics. PET-MAD's energies favour large dipoles more than r²SCAN's do, so it probably exaggerates differences between layers. The slab's free faces can set its gap. The melt's height is fixed by an assumed volume for each oxide, which the added thickness mostly repeats.", "note": "This is one small glass. Its step scatters from glass to glass by 0.6 to 1.2 V, depending on the layer, so only the mean of many is a prediction. A state's shares are as the DFT code divides it among the atoms, and another division would give other shares.", "zero_of_the_shifts": "The blank only adds HfO₂ to HfO₂, which should shift nothing, yet its vacuum step lies 0.26 ± 0.05 V from that of the stack with no layer, for an unknown cause. So the zero of these shifts is unsure by about that much, and those from the blank were mostly more negative than the measured ones. This layer's mean shift is negative from the blank and positive from the stack with no layer, so the calculation doesn't show which way it moves a threshold.", "threshold_shift_of_all_cells_V": {"mean": -0.174, "standard_error": 0.071, "cells": 126, "mean_from_the_stack_with_no_layer": 0.092}, "r2SCAN": {"vacuum_step_hafnia_less_silica_eV": -2.004, "slab_gap_eV": 2.775, "highest_filled_state_shares": {"O": 0.95, "Si": 0.0, "Hf": 0.04, "Sc": 0.01, "V": 0.0}, "lowest_empty_state_shares": {"O": 0.24, "Si": 0.0, "Hf": 0.05, "Sc": 0.01, "V": 0.7}, "threshold_shift_V": 0.576, "largest_force_left_eV_per_angstrom": 0.303, "dopants": {"Sc": {"effective_coordination_number": 5.23, "oxygen_bond_angstrom": 2.106, "share_of_its_oxygens_on_Si": 0.05, "share_of_its_oxygens_on_Hf": 0.86}, "V": {"effective_coordination_number": 3.83, "oxygen_bond_angstrom": 1.711, "share_of_its_oxygens_on_Si": 0.12, "share_of_its_oxygens_on_Hf": 0.65}}, "Si_O_Si_bridges": 46, "oxygens_on_one_Si": 4, "O_O_bonds": 0}, "structure_from_the_learned_potentials": {"cell_angstrom": [10.5, 10.5, 30.0], "elements": "O Si Si Si O O O Si O O O Si Si O Si O Si Si Si O Si O O Si O O O Si Si O O O O O Si O O Si O O Si O O O O Si O O Si O O O O Si O Si O O O Si Si O O Si O O O O O O O O O O O O O O O Hf O O O Hf O O O Hf O O Hf O Hf O O O O Hf O O O Hf O O Hf O O Hf Hf Hf O O O Hf O Hf O O O O O Hf Hf Hf Hf O O O Hf Hf O O Hf O O O Hf Hf Hf O Hf O O O Sc O O O O O V V Sc V O O O O O O O O O Sc O V Sc O", "tags": "001111000001101110010001101001100011101001111100110101001111100011011110122121111112121212212111211222211221211221212212121221111222122211212221111111111111111111111111", "positions_angstrom": [[3.377, 3.662, 6.103], [4.443, 4.417, 7.087], [7.273, 6.717, 9.183], [4.114, 1.044, 12.396], [7.611, 7.033, 12.883], [1.58, 6.374, 12.092], [4.053, 10.207, 8.552], [3.452, 9.07, 7.549], [10.32, 10.194, 5.917], [0.429, 7.787, 7.2], [9.6, 4.135, 7.415], [3.689, 8.766, 12.172], [4.916, 10.108, 9.912], [0.727, 4.237, 5.459], [6.101, 3.158, 12.068], [4.526, 0.879, 10.83], [0.953, 7.789, 11.584], [1.226, 7.245, 8.548], [0.24, 4.218, 8.533], [4.198, 1.96, 16.166], [5.361, 7.169, 7.032], [0.87, 9.965, 8.372], [9.397, 2.346, 5.426], [8.524, 8.365, 12.748], [0.761, 1.299, 10.211], [4.699, 8.564, 6.645], [7.646, 2.608, 11.892], [9.644, 3.925, 5.828], [10.428, 0.563, 9.047], [2.077, 8.926, 11.932], [9.085, 10.458, 9.665], [4.219, 6.012, 6.964], [7.773, 5.666, 8.059], [6.551, 6.678, 6.04], [0.85, 2.783, 10.855], [5.169, 3.383, 10.78], [10.319, 3.694, 9.962], [0.819, 9.331, 6.872], [5.197, 2.148, 13.03], [2.749, 7.837, 8.387], [1.814, 3.294, 6.306], [8.225, 8.004, 9.436], [2.57, 1.513, 12.526], [8.418, 9.054, 14.193], [6.331, 4.645, 12.752], [3.155, 5.963, 12.263], [6.019, 4.172, 6.694], [0.948, 5.666, 8.645], [7.896, 9.477, 10.065], [6.492, 10.087, 9.552], [9.992, 1.498, 7.793], [10.056, 8.073, 12.339], [1.41, 1.772, 5.896], [3.802, 4.043, 10.193], [2.364, 9.515, 6.421], [7.235, 5.285, 6.549], [3.942, 7.298, 12.799], [2.366, 3.364, 10.638], [0.682, 7.779, 9.989], [8.962, 3.326, 12.69], [7.467, 5.643, 12.102], [4.112, 3.984, 8.612], [5.928, 7.349, 8.559], [10.37, 1.303, 6.212], [7.048, 5.926, 10.561], [0.016, 2.847, 12.279], [1.483, 3.366, 7.904], [7.825, 9.344, 11.671], [4.488, 8.791, 10.753], [8.89, 4.878, 12.175], [3.71, 5.556, 10.78], [8.346, 4.826, 5.433], [6.792, 2.471, 17.468], [3.417, 5.274, 22.757], [10.416, 0.023, 22.753], [8.226, 0.851, 20.974], [6.916, 7.801, 22.566], [5.646, 3.464, 19.726], [3.35, 4.84, 19.787], [3.716, 10.343, 20.046], [5.301, 6.224, 20.954], [2.177, 1.142, 20.792], [7.081, 10.36, 18.962], [10.417, 3.8, 24.142], [10.123, 7.726, 18.641], [8.665, 2.506, 24.514], [9.356, 1.639, 18.598], [1.666, 1.137, 23.036], [1.484, 0.986, 17.515], [5.166, 7.759, 24.522], [3.417, 3.799, 24.139], [7.391, 5.46, 18.538], [5.168, 1.136, 23.036], [10.183, 5.161, 18.731], [1.47, 6.419, 20.859], [4.268, 10.112, 18.135], [3.415, 2.548, 22.553], [7.598, 1.952, 19.367], [5.034, 1.138, 20.956], [1.67, 4.946, 24.573], [3.416, 0.021, 22.75], [8.666, 6.392, 23.053], [1.666, 2.506, 24.507], [2.308, 0.213, 14.819], [4.904, 3.176, 17.62], [8.667, 10.203, 24.57], [10.417, 5.276, 22.761], [7.15, 9.558, 20.898], [10.416, 9.056, 24.149], [3.08, 0.394, 16.611], [8.313, 3.538, 20.386], [5.166, 2.505, 24.508], [10.409, 2.551, 22.555], [1.74, 4.863, 18.573], [5.167, 4.945, 24.572], [0.379, 8.197, 20.427], [10.408, 7.803, 22.567], [8.664, 7.76, 24.528], [2.445, 8.772, 20.202], [6.915, 2.549, 22.554], [4.644, 7.178, 18.016], [8.666, 1.139, 23.039], [6.897, 5.082, 20.387], [5.169, 6.388, 23.05], [6.918, 3.798, 24.141], [7.685, 7.953, 18.261], [2.928, 4.116, 17.189], [1.173, 3.375, 19.893], [5.893, 8.802, 18.04], [3.417, 9.054, 24.145], [6.918, 5.274, 22.758], [1.668, 10.201, 24.567], [0.734, 1.421, 19.218], [5.165, 10.201, 24.568], [1.664, 7.76, 24.52], [8.668, 4.947, 24.574], [3.419, 4.089, 15.124], [3.689, 2.951, 20.507], [6.917, 9.054, 24.148], [3.639, 1.982, 18.824], [1.667, 6.389, 23.05], [6.917, 0.021, 22.753], [3.414, 7.799, 22.565], [8.673, 6.019, 20.984], [7.071, 2.878, 15.414], [2.084, 6.799, 18.108], [10.45, 0.907, 14.003], [8.83, 8.74, 20.627], [3.241, 6.136, 15.601], [1.786, 2.933, 14.877], [7.629, 9.993, 15.421], [3.254, 7.21, 16.892], [3.538, 6.994, 20.23], [8.857, 6.408, 18.078], [7.066, 0.971, 14.885], [5.258, 8.889, 20.214], [8.998, 6.263, 16.523], [6.234, 9.214, 16.125], [0.237, 10.058, 19.619], [4.26, 10.035, 13.032], [8.789, 10.179, 16.601], [3.028, 8.746, 16.336], [5.388, 4.099, 15.81], [10.016, 4.489, 20.694], [3.362, 4.738, 13.272], [1.45, 1.446, 13.996], [9.065, 9.554, 18.488], [8.591, 3.262, 14.259]]}, "structure_after_r2SCAN": {"cell_angstrom": [10.5, 10.5, 30.0], "elements": "O Si Si Si O O O Si O O O Si Si O Si O Si Si Si O Si O O Si O O O Si Si O O O O O Si O O Si O O Si O O O O Si O O Si O O O O Si O Si O O O Si Si O O Si O O O O O O O O O O O O O O O Hf O O O Hf O O O Hf O O Hf O Hf O O O O Hf O O O Hf O O Hf O O Hf Hf Hf O O O Hf O Hf O O O O O Hf Hf Hf Hf O O O Hf Hf O O Hf O O O Hf Hf Hf O Hf O O O Sc O O O O O V V Sc V O O O O O O O O O Sc O V Sc O", "tags": "001111000001101110010001101001100011101001111100110101001111100011011110122121111112121212212111211222211221211221212212121221111222122211212221111111111111111111111111", "positions_angstrom": [[3.377, 3.662, 6.103], [4.443, 4.417, 7.087], [7.27, 6.717, 9.183], [4.168, 0.936, 12.472], [7.655, 6.98, 12.915], [1.69, 6.257, 12.123], [4.053, 10.207, 8.552], [3.452, 9.07, 7.549], [10.32, 10.194, 5.917], [0.429, 7.787, 7.2], [9.6, 4.135, 7.415], [3.758, 8.661, 12.2], [4.894, 10.062, 9.934], [0.727, 4.237, 5.459], [6.148, 3.093, 12.123], [4.444, 0.803, 10.881], [1.037, 7.669, 11.62], [1.226, 7.245, 8.548], [0.24, 4.218, 8.533], [4.893, 1.033, 16.517], [5.361, 7.169, 7.032], [0.87, 9.965, 8.372], [9.397, 2.346, 5.426], [8.626, 8.275, 12.797], [0.781, 1.272, 10.209], [4.699, 8.564, 6.645], [7.692, 2.539, 12.033], [9.644, 3.925, 5.828], [10.428, 0.563, 9.047], [2.141, 8.81, 12.025], [9.081, 10.462, 9.672], [4.219, 6.012, 6.964], [7.773, 5.666, 8.059], [6.551, 6.678, 6.04], [0.882, 2.75, 10.857], [5.249, 3.259, 10.788], [10.37, 3.682, 9.968], [0.819, 9.331, 6.872], [5.211, 2.087, 13.08], [2.749, 7.837, 8.387], [1.814, 3.294, 6.306], [8.226, 7.998, 9.462], [2.634, 1.362, 12.787], [8.644, 8.945, 14.264], [6.342, 4.61, 12.745], [3.265, 5.85, 12.339], [6.019, 4.172, 6.694], [0.948, 5.666, 8.645], [7.926, 9.461, 10.126], [6.491, 10.068, 9.678], [9.992, 1.498, 7.793], [10.134, 7.905, 12.377], [1.41, 1.772, 5.896], [3.872, 3.939, 10.212], [2.364, 9.515, 6.421], [7.235, 5.285, 6.549], [4.049, 7.203, 12.835], [2.441, 3.249, 10.698], [0.745, 7.737, 10.032], [9.039, 3.332, 12.691], [7.469, 5.617, 12.085], [4.112, 3.984, 8.612], [5.928, 7.349, 8.559], [10.37, 1.303, 6.212], [7.017, 5.937, 10.565], [0.04, 2.8, 12.261], [1.483, 3.366, 7.904], [7.963, 9.301, 11.737], [4.479, 8.718, 10.744], [8.885, 4.84, 12.085], [3.817, 5.42, 10.868], [8.346, 4.826, 5.433], [7.415, 2.28, 17.855], [4.114, 4.824, 23.171], [11.113, -0.427, 23.168], [8.864, 0.499, 21.348], [7.613, 7.351, 22.98], [6.499, 3.036, 20.351], [3.969, 4.268, 20.246], [4.326, 9.87, 20.373], [5.955, 5.775, 21.347], [2.858, 0.712, 21.184], [7.698, 10.061, 19.28], [11.114, 3.35, 24.556], [10.83, 7.465, 18.936], [9.362, 2.056, 24.928], [9.977, 1.093, 18.923], [2.363, 0.687, 23.45], [2.19, 0.49, 18.064], [5.863, 7.309, 24.936], [4.114, 3.349, 24.553], [8.156, 5.202, 18.971], [5.865, 0.686, 23.45], [10.981, 4.961, 19.063], [2.097, 5.956, 21.292], [4.696, 9.453, 18.448], [4.112, 2.098, 22.967], [8.272, 1.643, 19.737], [5.762, 0.544, 21.374], [2.367, 4.496, 24.987], [4.113, -0.429, 23.165], [9.364, 5.942, 23.468], [2.363, 2.056, 24.921], [2.453, -0.098, 15.188], [5.399, 2.444, 17.692], [9.364, 9.753, 24.984], [11.114, 4.826, 23.175], [7.728, 9.251, 21.23], [11.113, 8.606, 24.563], [3.497, -0.276, 16.869], [9.119, 3.216, 20.683], [5.864, 2.055, 24.922], [11.106, 2.101, 22.969], [2.512, 4.385, 18.874], [5.864, 4.495, 24.986], [0.927, 7.795, 20.816], [11.105, 7.353, 22.982], [9.361, 7.31, 24.942], [3.044, 8.322, 20.683], [7.612, 2.099, 22.968], [5.615, 6.828, 17.6], [9.363, 0.689, 23.453], [7.645, 4.733, 20.796], [5.866, 5.938, 23.464], [7.615, 3.348, 24.556], [8.394, 7.672, 18.415], [3.652, 3.582, 17.464], [1.679, 2.978, 20.099], [6.582, 8.502, 18.296], [4.114, 8.604, 24.56], [7.616, 4.824, 23.172], [2.365, 9.751, 24.981], [1.344, 1.006, 19.697], [5.862, 9.751, 24.982], [2.361, 7.31, 24.934], [9.365, 4.497, 24.988], [3.965, 3.874, 15.158], [4.645, 2.494, 20.924], [7.614, 8.604, 24.562], [4.488, 1.48, 19.277], [2.364, 5.939, 23.464], [7.614, -0.429, 23.168], [4.111, 7.349, 22.979], [9.414, 5.69, 21.4], [7.811, 2.82, 15.786], [3.19, 6.317, 18.681], [10.718, 1.143, 14.412], [9.358, 8.341, 20.928], [3.645, 5.683, 15.938], [2.396, 2.696, 15.232], [8.239, 9.868, 15.685], [3.977, 6.787, 17.161], [4.068, 6.506, 20.795], [9.586, 6.119, 18.387], [7.824, 0.94, 15.268], [5.934, 8.436, 20.442], [9.715, 5.85, 16.838], [6.831, 9.229, 16.46], [0.826, 9.662, 20.144], [4.369, 9.916, 13.064], [9.488, 9.787, 16.793], [3.387, 8.213, 16.519], [5.852, 3.454, 15.86], [10.804, 4.228, 21.023], [3.514, 4.675, 13.413], [1.797, 1.273, 14.391], [9.718, 9.292, 18.786], [8.848, 3.395, 14.283]]}, "run_times": ["melt and quench of 2 cells with the learned potential PET-MAD, 64 runs (168 atoms): 1,994 to 5,073 s each on 4 vCPUs (AMD EPYC, Intel Xeon).", "r²SCAN relaxation, 128 runs (168 atoms): 128 to 999 s each on 16 vCPUs (AMD EPYC, Intel Xeon).", "HSE06 single point, 4 runs (168 atoms): 721 to 1,553 s each on 16 vCPUs (AMD EPYC, Intel Xeon)."]}